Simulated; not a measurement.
{"formula": "Ba3Fe2Ta6O21", "space_group": "C2/c", "property": "magnetic ground state among collinear orders", "method": {"name": "r²SCAN+U (U = 2.5 eV on Fe)", "program": "dft", "known_error": "On oxides and halides with a U in our tests, it told rightly whether a magnet has a net moment or is an antiferromagnet in 158 of 184, missed measured ordered moments by 0.3 μB on average, and gave an order to 10 of 11 that really have none. Its competing phases and elements may have used any of our builds. Put on one zero, their energies agreed within 0.13 meV per atom in nine of ten, but about one magnetic run in fifty ended in another state."}, "notes": ["The moments are spins alone, and a site's is that within a sphere whose radius is about 0.4 of its atom's shortest bond.", "A label such as O2 counts that element's sites, in the structure's order.", "The values with spin–orbit coupling rest on a further run, with no atom moved and the spins started along c. All the others leave it out.", "In our tests on oxides, the gap in r²SCAN with a U missed measured ones by 0.5 eV on average, and was about as often too wide as too narrow."], "caution": "Some of these results are doubtful; see the notes after them.", "structure": {"cell": {"a": 15.875, "b": 9.107, "c": 11.958, "beta": 90.17}, "sites": [["Ba", "4e", 0, 0.1022, 0.25], ["Ba", "8f", 0.2083, 0.3035, 0.7502], ["Fe", "8f", 0.1236, 0.3776, 0.4075], ["Ta", "8f", 0.0019, 0.2549, 0.9072], ["Ta", "8f", 0.1224, 0.3794, 0.0965], ["Ta", "8f", 0.1697, 0.0099, 0.5009], ["O", "4e", 0, 0.701, 0.25], ["O", "8f", 0.0019, 0.2939, 0.0722], ["O", "8f", 0.0833, 0.1016, 0.6003], ["O", "8f", 0.0836, 0.1016, 0.9], ["O", "8f", 0.0991, 0.4005, 0.5766], ["O", "8f", 0.1016, 0.3964, 0.9251], ["O", "8f", 0.1032, 0.3915, 0.2489], ["O", "8f", 0.1575, 0.1754, 0.0955], ["O", "8f", 0.157, 0.1708, 0.3997], ["O", "8f", 0.2414, 0.4288, 0.1012], ["O", "8f", 0.244, 0.4275, 0.3989]], "relaxed_in": "r²SCAN+U (U = 2.5 eV on Fe)", "starting_structure": "a calculated one from the Materials Project"}, "values": {"magnetic_order": "antiferromagnetic", "kind_of_order_is_decided_in_this_method": true, "net_moment_μB_per_formula_unit": 0.0, "site_moments_μB": {"Fe": [3.94, -3.94], "O2": [0.05, -0.05], "O5": [0.09, -0.09], "O6": [0.06, -0.06], "O7": [0.09, -0.09], "O9": [0.11, -0.11], "O11": [0.1, -0.1]}, "with_spin_orbit": {"sizes_of_spin_moments_μB": {"Fe": 3.94}}, "without_it_on_the_same_k_points": {"sizes_of_spin_moments_μB": {"Fe": 3.94}}, "list_of_orders": [{"order": "the ground state's order (spins opposed in all of the Fe–Fe pairs at 5.03 Å, all at 5.13 Å and none at 5.43 Å)", "energy_meV_per_magnetic_atom": -3.5}, {"order": "spins opposed in all of the Fe–Fe pairs at 5.03 Å, all at 5.13 Å and all at 5.43 Å", "energy_meV_per_magnetic_atom": -3.4}, {"order": "spins opposed in none of the Fe–Fe pairs at 5.03 Å, all at 5.13 Å and all at 5.43 Å", "energy_meV_per_magnetic_atom": -2.8}, {"order": "spins opposed in all of the Fe–Fe pairs at 5.03 Å, none at 5.13 Å and none at 5.43 Å", "energy_meV_per_magnetic_atom": -2.3}, {"order": "parallel spins", "energy_meV_per_magnetic_atom": 0}]}, "ground_state": {"method": "r²SCAN+U", "program": "dft", "energy_above_hull_meV_per_atom": 17}, "notes_on_the_results": {"notes": ["By their coarse meshes of k-points, the list's energies can be several meV off.", "Spins are opposed in all of the Fe–Fe pairs at 5.03 Å and in all at 5.13 Å. The spins form alternating (010) layers, 2.3 Å apart.", "This is the lowest state found from ten collinear starts. The list's distances and energies, per Fe, are from rougher runs with fewer k-points, on the structure relaxed from parallel spins. With the full k-points, and relaxed only where that promised a gain, this state lies 3.5 meV per Fe below parallel spins. Relaxing this order promised next to no gain, so its structure is the one to which the parallel start relaxed. The list leaves out further states, from −2.1 up."]}}